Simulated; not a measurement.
{"formula": "MnFeO3", "space_group": "Ibca", "property": "refractive index and optical absorption", "method": {"name": "r²SCAN+U by independent particles, moved to HSE06's gap, without excitons, local fields, phonons or spin–orbit coupling", "program": "dft", "known_error": "We have no test on magnets, and in our tests on 54 other crystals with direct gaps over 1.2 eV, it missed the refractive index measured below the gap by 3% on average."}, "notes": ["In a magnet one shift for all transitions is crude, and those within an ion's own shell, which colour many such crystals, are missing. Its magnetic order, with its orbitals, has less symmetry than the given structure, and so adds to any difference between polarisations. Domains, or warmth, would average that part out.", "The onsets share the error of HSE06's gap. In our tests on 44 magnetic insulators of 3d metals, HSE06 missed the measured gap, mostly an edge of absorption, by 0.7 eV on average, and was usually too wide.", "The remaining notes are on the crystal's structure and ground state.", "In our tests on oxides, the gap in r²SCAN with a U missed measured ones by 0.5 eV on average, and was about as often too wide as too narrow.", "r²SCAN+U can choose the wrong magnetic order, or give one to a crystal that really has none."], "caution": "Some of these results are doubtful; see the notes after them.", "structure": {"cell": {"a": 9.402, "b": 9.504, "c": 9.44}, "sites": [["Mn", "8c", 0.2166, 0, 0.25], ["Mn", "8d", 0.25, 0.2182, 0], ["Fe", "8a", 0, 0, 0], ["Fe", "8e", 0, 0.25, 0.2892], ["O", "16f", 0.0833, 0.1251, 0.1472], ["O", "16f", 0.1332, 0.1435, 0.4204], ["O", "16f", 0.1425, 0.0936, 0.8641]], "relaxed_in": "r²SCAN+U (U = 1.7 eV on Mn and 2.5 eV on Fe)", "starting_structure": "a calculated one from the Materials Project"}, "values": {"refractive_index_at_long_wavelengths": 2.3, "electronic_permittivity": 5.28, "refractive_index_at_589_nm": 2.43, "refractive_index_at_589_nm_by_polarisation": {"along a": 2.44, "along b": 2.45, "along c": 2.41}, "birefringence_at_long_wavelengths": 0.042, "birefringence_at_589_nm": 0.041, "abbe_number": null, "onset_of_direct_absorption_at_1_per_μm_eV": 2.91, "onset_above_band_gap_eV": 0.32, "onset_of_direct_absorption_at_10_per_μm_eV": 3.47, "direct_absorption_at_589_nm_per_μm": 0, "efficiency_of_an_ideal_solar_cell_0.5_μm_thick_by_direct_absorption_percent": 6.1}, "ground_state": {"method": "r²SCAN+U", "program": "dft", "energy_above_hull_meV_per_atom": 17, "magnetic_order": "antiferromagnetic", "kind_of_order_is_decided_in_this_method": false}, "notes_on_the_results": {"notes": ["Every transition is moved up by 1.28 eV, which makes the least direct gap 2.61 eV, as in HSE06. That is also its band gap, to within 0.02 eV.", "The transition across r²SCAN+U's least direct gap is weak: its Kane energy 2|p|²/m is 0.01 eV, as a mean over polarisations (0.00 along a, 0.02 along b and 0.01 along c). The first transition at that point whose mean Kane energy is 1 eV or more lies 2.19 eV higher.", "Some polarisation reaches 1 per μm at 2.85 eV, and at 2.96 eV all of them do, a spread of 0.11 eV. By axis, it is first reached at 2.85 eV along a, 2.96 eV along b and 2.92 eV along c.", "Up to 10 eV, the mean ε₂, smoothed by 0.1 eV, has a peak of 6.2 at 5.8 eV.", "The mean index rises by 0.1335 from 656 to 486 nm, for an Abbe number of 10.7, which doesn't count, since the crystal absorbs at or near those wavelengths.", "Sunlight (AM1.5G) offers 5.2 mA/cm² above the band gap of 2.59 eV, of which a film 500 nm thick on a mirror, with no reflection at its front, absorbs 2.9. With only the radiative loss of a perfect absorber with that gap, a film's efficiency would be 6.1%.", "The order of its spins splits polarisations that the given structure makes alike, so the spread of the onsets is unsure, and the birefringence may owe something to that order.", "The remaining notes are on the crystal's structure and ground state.", "The magnetic order is undecided, since the lowest states are too close to rank with confidence.", "In rougher runs, whose k-points may differ, another magnetic order lies only 1.1 meV per Mn or Fe atom above the one that is given, and has a gap in r²SCAN+U that is about 0.5 eV narrower.", "In its magnetic order, a distortion shifts atoms by up to 0.03 Å, which is averaged out in the structure that is given."]}, "run_times": {"this_property": ["HSE06 single point with band energies (80 atoms, 4 k-points, bands at 3 k-points, spin-polarised): 65 s on 32 vCPUs (AMD EPYC).", "r²SCAN+U single point with independent-particle optics (80 atoms, 54 k-points, 751 bands, k·p interpolation between the k-points, spin-polarised): 10 min on 16 vCPUs (AMD EPYC).", "r²SCAN+U single point with independent-particle optics (80 atoms, 54 k-points, 1 k-point for the optics, 256 empty bands, spin-polarised): 5.5 min on 16 vCPUs (AMD EPYC).", "Together these used 4.8 vCPU-hours."]}}